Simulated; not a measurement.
{"formula": "C20H20Cl2CoN4O10", "space_group": "P-1", "property": "magnetic ground state among collinear orders", "method": {"name": "r²SCAN+rVV10", "program": "dft", "known_error": "On insulators without a U in our tests, it told rightly whether a magnet has a net moment or is an antiferromagnet in 124 of 135, missed measured ordered moments by 0.4 μB on average, and gave an order to 9 of 22 that really have none. Its competing phases and elements may have used any of our builds. Put on one zero, their energies agreed within 0.13 meV per atom in nine of ten, but about one magnetic run in fifty ended in another state."}, "notes": ["The moments are spins alone, and a site's is that within a sphere whose radius is about 0.4 of its atom's shortest bond.", "A label such as N2 counts that element's sites, in the structure's order.", "Without a U, the gap in r²SCAN+rVV10 of a compound with moments on an open d shell can be several times too narrow."], "caution": "Some of these results are doubtful; see the notes after them.", "values": {"magnetic_order": "ferromagnetic", "kind_of_order_is_decided_in_this_method": false, "net_moment_μB_per_formula_unit": 3.0, "magnetisation_T": 0.062, "site_moments_μB": {"N2": 0.03, "Co": 2.54}, "list_of_orders": [{"order": "spins opposed in all of the Co–Co pairs at 7.34 Å, all at 8.56 Å and none at 9.95 Å", "energy_meV_per_magnetic_atom": -0.1}, {"order": "spins opposed in all of the Co–Co pairs at 7.34 Å, none at 8.56 Å and all at 9.95 Å", "energy_meV_per_magnetic_atom": -0.1}, {"order": "spins opposed in all of the Co–Co pairs at 7.34 Å, none at 8.56 Å and none at 9.95 Å", "energy_meV_per_magnetic_atom": 0.0}, {"order": "spins opposed in all of the Co–Co pairs at 7.34 Å, all at 8.56 Å and all at 9.95 Å", "energy_meV_per_magnetic_atom": 0.0}, {"order": "parallel spins", "energy_meV_per_magnetic_atom": 0}]}, "structure": {"cell": {"a": 7.339, "b": 8.563, "c": 9.946, "alpha": 106.79, "beta": 94.82, "gamma": 107.31}, "sites": [["N", "2i", 0.0973, 0.7166, 0.2459], ["N", "2i", 0.1778, 0.191, 0.187], ["H", "2i", 0.0918, 0.0348, 0.3091], ["H", "2i", 0.129, 0.7957, 0.1142], ["H", "2i", 0.1251, 0.4904, 0.8969], ["H", "2i", 0.2014, 0.6512, 0.7298], ["H", "2i", 0.2543, 0.7718, 0.5875], ["H", "2i", 0.2597, 0.8472, 0.0021], ["H", "2i", 0.281, 0.3683, 0.0844], ["H", "2i", 0.3139, 0.9098, 0.4046], ["H", "2i", 0.3114, 0.2391, 0.5306], ["H", "2i", 0.4928, 0.4104, 0.7057], ["Co", "1a", 0, 0, 0], ["C", "2i", 0.0196, 0.5451, 0.4469], ["C", "2i", 0.0436, 0.4367, 0.7882], ["C", "2i", 0.0867, 0.5264, 0.6928], ["C", "2i", 0.1656, 0.7064, 0.4819], ["C", "2i", 0.1887, 0.1587, 0.3108], ["C", "2i", 0.1994, 0.7859, 0.3793], ["C", "2i", 0.2927, 0.3447, 0.1854], ["C", "2i", 0.3128, 0.2752, 0.435], ["C", "2i", 0.4213, 0.4683, 0.3047], ["C", "2i", 0.4339, 0.4355, 0.4345], ["O", "2i", 0.1319, 0.8326, 0.0257], ["O", "2i", 0.1872, 0.1117, 0.8697], ["O", "2i", 0.3701, 0.1073, 0.6863], ["O", "2i", 0.4026, 0.9493, 0.8415], ["O", "2i", 0.4728, 0.7433, 0.0722], ["Cl", "2i", 0.3746, 0.1062, 0.8313]], "relaxed_in": "r²SCAN+rVV10", "starting_structure": "a measured one from the Crystallography Open Database"}, "ground_state": {"method": "r²SCAN+rVV10", "program": "dft", "energy_above_hull_meV_per_atom": 506}, "notes_on_the_results": {"notes": ["By their coarse meshes of k-points, the list's energies can be several meV off.", "The magnetic order is undecided, since the lowest states are too close to rank with confidence. One of them has opposed spins and no net moment, and the values are for another. The spins lie 7.3 Å or more apart and hardly couple, so they would be paramagnetic at all but the lowest temperatures.", "No state is clearly lower than this one, of those found from nine collinear starts. The list's distances and energies, per Co, are from rougher runs with fewer k-points, on the structure relaxed from parallel spins. With the full k-points, and relaxed only where that promised a gain, the best other state lies 0.1 meV per Co lower. That is so slight that parallel spins are shown by convention. In the rougher runs, an opposed order at 0.0 meV per Co has a gap in r²SCAN+rVV10 that is 0.12 eV wider than parallel spins'. The list leaves out further states, from 0.0 up.", "Other spin states of Co were relaxed from the one that is given, of a net 3 μB per Co, with any net moment held. They kept its symmetry, so another distortion could lower them. The state of 1 μB lies 5 meV per Co higher."]}}